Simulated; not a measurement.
{"title": "The residual resistivity of CuAl2 (θ phase) with Al on sites of Cu, 11.9 for each 100 of all its sites, which is 36% of its Cu sites", "composition, at.%": {"Cu": 21.4, "Al": 78.6}, "the perfect crystal": "CuAl2 (θ phase), I4/mcm (140)", "series": ["The residual resistivity of CuAl2 (θ phase) with Al on sites of Cu", "The residual resistivity of CuAl2 (θ phase) with defects, about 12 for each 100 of all the crystal's sites", "The residual resistivity of aluminides with Al on sites of the other element, about 12 for each 100 of all the crystal's sites"], "method": "The Kubo–Greenwood formula, summed by our own script on the levels and velocities of plane-wave PAW DFT in VASP 6.6.1, in r²SCAN, PBEsol and LDA, all on structures that PBEsol relaxed at 400 eV on 2×2×2 k-points. Each method has one self-consistent run on each cell, on 8 other inequivalent k-points, at 400 eV, with a Gaussian smearing of 0.1 eV and the PBE PAW datasets Al and Cu. The runs have no spin, and no moments were tried. A periodic cell conducts perfectly by itself, so each one's conductivity, as a mean over directions, was summed with an added scattering rate η of 0.1 to 0.5 eV (a Lorentzian's half width), and fitted to 1/(ρ + aη) + cη. The result is the cells' mean ρ, and the extrapolation is our own. The atoms are at rest, so it leaves out phonons, as well as grain boundaries, surfaces, spin–orbit coupling and localisation beyond the cell.", "structures found by": "Three supercells of different shapes each had 70 Cu and 140 Al sites. In each, 25 random Cu atoms were replaced by Al. Each cell was shaken and relaxed on the learned potential PET-MAD, and PBEsol then relaxed its atoms and its cell. The disorder is frozen in, and wasn't annealed. We didn't calculate whether the crystal would hold so much, or would hold it in this form, so a real film may instead have other defects, clusters or a second phase.", "our tests": "We compared about 680 of our results with about 3 defects for each 100 sites, in PBEsol, with the dilute limit by another method and program, which they needn't match exactly. In hosts with ample carriers, about 530 defects with no spin gave a median of 0.99 times that limit, with four fifths between 0.78 and 1.22 times, and all between 0.3 and 2.5. Another 70 weak scatterers, whose limit is under 5 µΩ·cm, gave 0.8 to 2.3 times, and 34 that were run with spin 0.2 to 1.9. In semimetals and other hosts with few carriers, 46 gave 0.1 to 3.3 times. That leaves out the cases that we call unresolved and ten whose guests lay in another place, and no larger amount was compared. The functionals share these errors, so their spread is no bound on them.", "lab check": "This method narrowly passed its lab check on crystals. r²SCAN (or PBEsol, for three with moments) was off by a factor of 1.32 on average, where our limit for passing is 1.35, against the measured residual resistivities of 21 crystals with 2 to 26% of vacancies or solutes. It gave 0.6 to 1.3 times the measured value, but 3.5 times for one nitride whose perfect crystal is unstable. It put in the right order all ten pairs that differ only in amount, and whose measured values differ by over 20%. None had interstitials or exchanged atoms, and none was of NiAl, TiN, Ru, Mo, Rh or Ir.", "doubts": ["Some of these results are doubtful; see the notes after them."], "results": {"r²SCAN": {"the residual resistivity, in µΩ·cm": 10.8, "the same from each cell alone, µΩ·cm": [10.6, 10.8, 11.0], "the same from η of 0.2 to 0.6 eV, µΩ·cm": 13.1, "the same for the perfect crystal, which should give zero, µΩ·cm": 0.8, "states at the Fermi level, per eV and atom": 0.26, "the perfect crystal's states there": 0.29}, "PBEsol": {"the residual resistivity, in µΩ·cm": 9.8, "the same from each cell alone, µΩ·cm": [9.5, 9.8, 10.3], "the same from η of 0.2 to 0.6 eV, µΩ·cm": 11.9, "the same for the perfect crystal, which should give zero, µΩ·cm": 0.7, "states at the Fermi level, per eV and atom": 0.29, "the perfect crystal's states there": 0.31}, "LDA": {"the residual resistivity, in µΩ·cm": 9.6, "the same from each cell alone, µΩ·cm": [9.2, 9.5, 10.1], "the same from η of 0.2 to 0.6 eV, µΩ·cm": 11.6, "the same for the perfect crystal, which should give zero, µΩ·cm": 0.7, "states at the Fermi level, per eV and atom": 0.29, "the perfect crystal's states there": 0.31}}, "the methods' range, as % of their mean": 12, "the resistivity over the number of defects for each 100 of all the sites, µΩ·cm": {"r²SCAN": 0.91, "PBEsol": 0.82, "LDA": 0.81}, "each element's rough share of the states at the Fermi level within the atoms' spheres, in r²SCAN, %": {"Cu": 40, "Al": 60}, "the relaxed cells, in PBEsol": {"density, g/cm³": 3.74, "the perfect crystal's density, g/cm³": 4.49, "swelling over the perfect crystal with as many sites, % by volume (unsure by 0.5 points or more)": 6.7, "the largest principal strain of any cell against the perfect crystal, at equal volumes, % (unsure by up to 2 points)": 1.0, "rms move of the atoms from their sites, Å": 0.16, "shortest and typical distance from an atom of the first element to the nearest of the second, Å": {"Cu–Cu": [2.44, 2.5], "Cu–Al": [2.39, 2.47], "Al–Al": [2.52, 2.67]}}, "the first cell": {"vectors, Å": [[-12.236, -6.074, 4.956], [-6.178, 12.199, -5.042], [-3.087, -9.072, -12.417]], "atoms, Å": [["Al", -17.37, -2.06, -9.98], ["Al", -16.37, -7.0, -7.6], ["Al", -16.34, -5.03, -10.0], ["Al", -17.46, -3.91, -7.56], ["Al", -14.36, 1.08, -12.52], ["Al", -13.31, -3.94, -10.03], ["Al", -13.35, -2.06, -12.52], ["Al", -14.41, -1.0, -9.92], ["Al", -12.28, 0.03, -11.2], ["Al", -5.25, -8.05, -9.88], ["Al", -10.13, -0.85, -12.48], ["Al", -10.24, 0.94, -14.88], ["Al", -11.31, 2.19, -12.51], ["Al", -14.44, -5.06, -7.63], ["Al", -13.63, -10.1, -5.08], ["Al", -13.4, -8.17, -7.65], ["Al", -14.33, -7.16, -5.08], ["Al", -12.21, -6.2, -6.36], ["Al", -11.28, -2.13, -9.97], ["Al", -10.11, -6.67, -8.01], ["Al", -10.28, -5.01, -10.15], ["Al", -11.32, -3.91, -7.65], ["Al", -8.25, 1.08, -12.51], ["Al", -7.14, -3.92, -10.03], ["Al", -7.09, -1.96, -12.48], ["Al", -8.37, -0.97, -10.11], ["Al", -9.44, -8.62, -6.19], ["Al", -15.42, 3.05, -8.64], ["Al", -8.06, -4.96, -7.6], ["Al", -13.24, 2.18, -9.96], ["Al", -6.98, -8.07, -7.41], ["Al", -7.81, -7.12, -4.78], ["Al", -5.21, -2.07, -10.11], ["Al", -4.05, -7.01, -7.44], ["Al", -4.13, -4.98, -9.98], ["Al", -5.29, -3.96, -7.55], ["Al", -18.23, 0.31, -8.75], ["Al", -18.43, 0.05, -6.21], ["Al", -11.63, -8.48, -4.63], ["Al", -16.22, -1.02, -7.45], ["Al", -16.1, 1.01, -10.35], ["Al", -17.59, 2.44, -7.1], ["Al", -15.42, -3.16, -3.77], ["Al", -14.31, 0.89, -7.45], ["Al", -13.27, -4.01, -5.15], ["Al", -13.28, -2.05, -7.55], ["Al", -14.34, -1.03, -5.12], ["Al", -11.29, 4.11, -9.99], ["Al", -10.16, -0.97, -7.56], ["Al", -10.14, 1.07, -9.97], ["Al", -11.31, 2.07, -7.53], ["Al", -2.22, -4.99, -7.43], ["Al", -7.27, 2.23, -10.09], ["Al", -7.22, 4.01, -12.49], ["Al", -8.34, 5.14, -9.92], ["Al", -11.88, -5.9, -3.75], ["Al", -11.39, -2.14, -5.26], ["Al", -9.99, -6.96, -2.15], ["Al", -9.8, -5.55, -5.53], ["Al", -11.56, -3.78, -2.15], ["Al", -9.51, -3.4, -3.83], ["Al", -8.38, 1.07, -7.55], ["Al", -7.18, -4.15, -5.02], ["Al", -7.27, -2.13, -7.59], ["Al", -8.32, -1.11, -4.96], ["Al", -6.21, 0.13, -8.86], ["Al", -6.14, -0.08, -6.29], ["Al", -17.5, -2.11, -4.98], ["Al", -3.86, -0.61, -7.88], ["Al", -16.2, -5.26, -5.38], ["Al", -5.35, 2.29, -7.31], ["Al", -5.46, -2.2, -4.7], ["Al", -10.16, 5.18, -7.49], ["Al", -4.03, -5.16, -5.02], ["Al", -5.26, -3.97, -2.31], ["Al", -3.29, -2.78, -6.22], ["Al", -3.13, -3.04, -3.63], ["Al", -14.12, -5.01, -2.38], ["Al", -19.36, 2.17, -4.9], ["Al", -13.34, -7.94, -2.51], ["Al", -14.13, -6.99, 0.1], ["Al", -17.48, 4.14, -4.89], ["Al", -16.4, -0.91, -2.46], ["Al", -16.21, 0.86, -4.92], ["Al", -17.46, 2.03, -2.46], ["Al", -15.29, 3.05, -3.74], ["Al", -8.0, -5.22, -2.45], ["Al", -13.16, 2.13, -5.16], ["Al", -13.13, 4.07, -7.38], ["Al", -14.35, 5.2, -5.06], ["Al", -3.18, 3.04, -3.76], ["Al", -14.42, 0.91, -2.4], ["Al", -13.17, -4.03, 0.11], ["Al", -13.41, -1.96, -2.45], ["Al", -14.34, -0.84, -0.05], ["Al", -12.23, 0.02, -3.81], ["Al", -11.25, 3.98, -5.07], ["Al", -10.1, -0.94, -2.52], ["Al", -10.06, 0.98, -5.11], ["Al", -11.25, 2.15, -2.53], ["Al", -8.2, 7.02, -7.4], ["Al", -7.26, 2.18, -5.09], ["Al", -7.27, 4.13, -7.5], ["Al", -8.24, 5.12, -5.02], ["Al", -12.27, -6.04, 3.78], ["Al", -11.37, -1.98, 0.01], ["Al", -16.25, 5.19, -2.46], ["Al", -10.18, -5.21, 0.19], ["Al", -11.26, -3.87, 2.45], ["Al", -9.2, -3.12, -1.23], ["Al", -8.31, 1.05, -2.48], ["Al", -7.01, -3.94, 0.06], ["Al", -7.13, -1.98, -2.44], ["Al", -8.31, -0.87, -0.04], ["Al", -6.05, 0.21, -3.7], ["Al", -5.31, 4.06, -5.01], ["Al", -4.02, -0.91, -2.27], ["Al", -3.84, 0.82, -5.23], ["Al", -5.27, 2.29, -2.19], ["Al", -2.17, 0.97, -2.47], ["Al", -7.14, 8.16, -4.97], ["Al", -7.08, 10.03, -7.41], ["Al", -2.17, -1.07, 0.1], ["Al", -14.42, 7.15, -2.54], ["Al", -13.24, 2.11, -0.06], ["Al", -13.18, 3.96, -2.36], ["Al", -17.38, -3.98, -12.44], ["Al", -12.23, 6.1, -3.73], ["Al", -5.06, -2.14, 0.03], ["Al", -10.11, 5.09, -2.49], ["Al", -10.07, 7.09, -5.04], ["Al", -11.27, 8.31, -2.47], ["Al", -14.4, -5.02, -12.48], ["Al", -13.31, -10.04, -10.02], ["Al", -10.23, 1.03, -0.1], ["Al", -14.42, -6.95, -10.07], ["Al", -8.32, 7.09, -2.56], ["Al", -7.21, 2.21, -0.08], ["Al", -7.27, 3.99, -2.62], ["Al", -11.46, -3.94, -12.47], ["Al", -9.26, -3.02, -13.73], ["Al", -17.37, 3.91, -0.02], ["Al", -3.97, 5.25, -2.53], ["Al", -16.33, 0.99, -0.03], ["Al", -8.21, -0.83, -14.99], ["Al", -12.31, -12.13, -6.27], ["Al", -11.5, -8.06, -10.09], ["Al", -16.26, -0.9, -12.57], ["Al", -10.26, -11.23, -9.97], ["Al", -11.43, -9.95, -7.6], ["Al", -9.17, -9.01, -11.26], ["Al", -9.18, -9.03, -8.74], ["Al", -8.19, -5.11, -12.36], ["Al", -6.95, -10.12, -9.91], ["Al", -3.86, 1.03, -0.05], ["Al", -8.15, -6.82, -10.01], ["Al", -17.4, -8.0, -10.05], ["Al", -4.1, -6.82, -12.41], ["Al", -13.22, -1.98, 2.43], ["Al", -5.22, -3.92, -12.5], ["Al", -9.22, 3.17, -16.12], ["Al", -14.44, -11.05, -7.63], ["Al", -19.29, -3.95, -9.95], ["Al", -19.25, -2.09, -12.6], ["Al", -14.43, -12.93, -4.73], ["Cu", -18.41, -6.0, -8.77], ["Cu", -6.22, 0.09, -11.27], ["Cu", -15.36, -2.97, -11.25], ["Cu", -15.35, -3.01, -8.76], ["Cu", -12.28, 0.03, -13.64], ["Cu", -15.44, -9.05, -6.35], ["Cu", -3.22, -2.93, -8.69], ["Cu", -12.37, -6.02, -8.8], ["Cu", -9.24, -3.0, -11.32], ["Cu", -9.24, -3.03, -8.83], ["Cu", -6.1, -6.02, -8.72], ["Cu", -6.06, -6.03, -6.23], ["Cu", -15.36, -3.07, -6.26], ["Cu", -12.25, 0.02, -8.77], ["Cu", -12.23, 0.0, -6.27], ["Cu", -9.3, 3.13, -11.25], ["Cu", -9.29, 3.11, -8.76], ["Cu", -12.16, -6.05, -1.2], ["Cu", -9.26, -3.11, -6.29], ["Cu", -5.96, -6.02, -3.65], ["Cu", -12.2, 6.12, -6.17], ["Cu", -6.17, 6.1, -8.72], ["Cu", -6.18, 6.11, -6.2], ["Cu", -15.3, 3.03, -6.19], ["Cu", -15.39, -2.98, -1.25], ["Cu", -12.25, 0.06, -1.35], ["Cu", -9.26, 3.09, -6.3], ["Cu", -9.26, 3.06, -3.82], ["Cu", -12.23, -6.05, 1.38], ["Cu", -9.2, -3.02, 1.19], ["Cu", -6.15, 0.07, -1.24], ["Cu", -9.21, 9.13, -6.25], ["Cu", -9.2, 9.1, -3.75], ["Cu", -15.33, 3.06, -1.29], ["Cu", -18.39, -6.0, -11.24], ["Cu", -12.29, 6.12, -1.33], ["Cu", -12.27, 0.07, 1.14], ["Cu", -15.41, -9.01, -8.83], ["Cu", -9.25, 3.08, -1.3], ["Cu", -12.37, -5.99, -11.27], ["Cu", -6.16, 6.1, -3.73], ["Cu", -12.3, -12.1, -8.71], ["Cu", -3.06, 3.12, -1.3], ["Cu", -6.12, -5.98, -11.2], ["Cu", -9.26, 3.12, -13.73]]}, "notes_on_the_results": {"doubts": ["In r²SCAN, PBEsol and LDA a higher range of η moves the value by over 20%."]}, "run_times": ["relaxations with the learned potential PET-MAD, and not DFT, 4 runs (210 atoms): 43 to 65 s each on 4 vCPUs (AMD EPYC).", "PBEsol relaxation, in VASP, 4 runs (210 atoms): 405 to 3,088 s each on 32 vCPUs (AMD EPYC, Intel Xeon).", "r²SCAN single point with optical matrix elements, in VASP, 6 runs (210 atoms): 1,344 to 2,431 s each on 32 vCPUs (AMD EPYC, Intel Xeon).", "PBEsol single point with optical matrix elements, in VASP, 6 runs (210 atoms): 1,125 to 1,759 s each on 32 vCPUs (AMD EPYC, Intel Xeon).", "LDA single point with optical matrix elements, in VASP, 6 runs (210 atoms): 971 to 1,854 s each on 32 vCPUs (AMD EPYC)."]}